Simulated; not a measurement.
{"formula": "KLiBi2F8", "space_group": "P-1", "property": "refractive index and optical absorption", "method": {"name": "r²SCAN with spin–orbit coupling, by independent particles, with the shift that would give HSE06's gap without the coupling, and without excitons, local fields or phonons", "program": "dft", "known_error": "In our tests it missed 15 measured gaps of compounds of Tl, Pb or Bi by 0.4 eV on average, mostly too low, and eight refractive indices were 4% too high."}, "notes": ["Each transition is smeared by 0.1 eV, which limits how well an onset is placed.", "The remaining notes are on the crystal's structure and ground state.", "Without spin–orbit coupling, the gap in r²SCAN of a compound of Pb, Bi or Po can be far wider than the real one, as it is in PbTe and Bi₂Te₃.", "With spin–orbit coupling a gap in r²SCAN is usually too narrow, so it needn't be nearer the real one than the gap without."], "structure": {"cell": {"a": 4.094, "b": 5.831, "c": 7.724, "alpha": 96.06, "beta": 91.47, "gamma": 89.56}, "sites": [["K", "1a", 0, 0, 0], ["Li", "1b", 0, 0, 0.5], ["Bi", "2i", 0.4715, 0.4609, 0.7409], ["F", "2i", 0.0018, 0.3585, 0.2424], ["F", "2i", 0.0402, 0.1914, 0.7034], ["F", "2i", 0.4772, 0.7336, 0.5483], ["F", "2i", 0.5015, 0.7202, 0.9901]], "relaxed_in": "r²SCAN", "starting_structure": "a calculated one from the Alexandria database"}, "values": {"refractive_index_at_long_wavelengths": 1.67, "electronic_permittivity": 2.79, "refractive_index_at_589_nm": 1.7, "refractive_index_at_589_nm_by_polarisation": {"at 18° from b": 1.67, "at 31° from a": 1.71, "at 25° from c": 1.71}, "birefringence_at_long_wavelengths": 0.037, "birefringence_at_589_nm": 0.041, "abbe_number": 35, "onset_of_direct_absorption_at_1_per_μm_eV": 5.55, "onset_above_band_gap_eV": 0.68, "onset_of_direct_absorption_at_10_per_μm_eV": 5.76, "direct_absorption_at_589_nm_per_μm": 0, "efficiency_of_an_ideal_solar_cell_0.5_μm_thick_by_direct_absorption_percent": 0.0}, "ground_state": {"method": "r²SCAN", "program": "dft", "energy_above_hull_meV_per_atom": 69, "magnetic_order": "none"}, "notes_on_the_results": {"notes": ["Every transition is moved up by 0.91 eV, which without the coupling would make the least direct gap 5.58 eV, as in HSE06. The coupling narrows r²SCAN's least direct gap by 0.54 eV, to 4.13 eV, which the shift makes 5.04 eV. It narrows r²SCAN's band gap by 0.55 eV, and the same change turns the 5.43 eV in HSE06 into 4.88 eV.", "Direct absorption that is under 1 per μm, but can still matter in a thick piece, begins at the least direct gap of 5.04 eV.", "Some polarisation reaches 1 per μm at 5.46 eV, and at 5.62 eV all of them do, a spread of 0.15 eV. The first polarisation lies perpendicular to the ab plane and the last at 7° from b, 88° apart.", "Up to 12 eV, the mean ε₂, smoothed by 0.1 eV, has peaks of 4.8 at 6.2 eV, 5.0 at 8.1 eV and 2.7 at 9.2 eV.", "Without the coupling, by the same functional and shift, absorption would reach 1 per μm at 6.59 eV, which is 1.16 eV above its band gap of 5.43 eV; the spread between polarisations would be 0.58 eV; the index at 589 nm would be 1.66; the Abbe number would be 43.4; a film's efficiency would be 0.0%."]}, "run_times": {"this_property": ["r²SCAN single point (12 atoms, 48 k-points): 10 s on 4 vCPUs (Intel Xeon).", "HSE06 single point with band energies (12 atoms, 32 k-points, bands at 4 k-points): 24 s on 16 vCPUs (Intel Xeon).", "r²SCAN+SOC single point with band energies (12 atoms, 48 k-points, with a search for the band edges over many further k-points): 21 s on 16 vCPUs (Intel Xeon).", "r²SCAN+SOC single point with independent-particle optics (12 atoms, 160 k-points, 1,280-point k-mesh for the optics, 176 bands): 9.3 min on 16 vCPUs (Intel Xeon).", "r²SCAN single point with independent-particle optics (12 atoms, 160 k-points, 1,280-point k-mesh for the optics, 88 bands): 67 s on 16 vCPUs (Intel Xeon).", "r²SCAN single point with independent-particle optics (12 atoms, 96 k-points, 88 bands, k·p interpolation between the k-points): 75 s on 4 vCPUs (Intel Xeon).", "Together these used 3.1 vCPU-hours."]}}